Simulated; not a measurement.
{"series": "Ions by the loss of Br from PFₙBr, in the gas", "what_changes": "the number of F ligands, n", "about": "These values are gathered from the members' own records, and the series may have further members that aren't given here. A pair of members is compared in the methods that have both. The methods disagree on it if two put it in opposite orders, each by more than any stated margin, and it's otherwise too close to tell if one is within that margin. Signs are counted likewise. A percentage is null where the mean size is within the margin. Agreement between methods doesn't show that they're right.", "quantities": [{"quantity": "the threshold at 0 K of dissociative attachment, with the electron on what is lost, in eV", "methods_and_checks": ["A threshold is the least energy that an electron has to bring for the parts at rest, with no barrier or resonance calculated, and a negative one means that the step gives out energy. Single points in PySCF, in a triple-zeta basis with diffuse functions (quadruple zeta for CCSD(T)), on ωB97X-D3(BJ) structures, with a shared spin–orbit shift and, unless the value is vertical, zero-point energy. A member may never have been made. Each ion has the lowest form that any start reached. Other isomers weren't searched for, and may lie lower. Thresholds of attachment aren't checked against measurements."], "members": [{"member": "e⁻ + PBr → P + Br⁻", "ωB97M-V": -0.48, "PBE0-D3(BJ)": -0.36, "r²SCAN-D4": -0.38, "B2GP-PLYP-D3(BJ)": -0.53, "CCSD(T)": -0.66}, {"member": "e⁻ + PFBr → PF + Br⁻", "ωB97M-V": -0.37, "PBE0-D3(BJ)": -0.32, "r²SCAN-D4": -0.35, "B2GP-PLYP-D3(BJ)": -0.45, "CCSD(T)": -0.51}, {"member": "e⁻ + PF2Br → PF2 + Br⁻", "ωB97M-V": -0.28, "PBE0-D3(BJ)": -0.29, "r²SCAN-D4": -0.3, "B2GP-PLYP-D3(BJ)": -0.35, "CCSD(T)": -0.33}], "agreement": {"margin": 0.05, "all methods": {"on_each_member's_sign": {"agree": 3, "disagree": 0}, "on_each_pair's_order": {"agree": 1, "disagree": 0, "too_close_to_tell": 2}}, "PBE0-D3(BJ) against ωB97M-V": {"on_each_member's_sign": {"agree": 3, "disagree": 0}, "on_each_pair's_order": {"agree": 1, "disagree": 0, "too_close_to_tell": 2}, "mean_difference": 0.0533, "mean_absolute_difference_as_percent_of_the_mean_size": 15.9, "mean_absolute_difference_in_changes_between_members_as_percent_of_their_mean_size": 65.0}, "r²SCAN-D4 against ωB97M-V": {"on_each_member's_sign": {"agree": 3, "disagree": 0}, "on_each_pair's_order": {"agree": 1, "disagree": 0, "too_close_to_tell": 2}, "mean_difference": 0.0333, "mean_absolute_difference_as_percent_of_the_mean_size": 12.4, "mean_absolute_difference_in_changes_between_members_as_percent_of_their_mean_size": 60.0}, "B2GP-PLYP-D3(BJ) against ωB97M-V": {"on_each_member's_sign": {"agree": 3, "disagree": 0}, "on_each_pair's_order": {"agree": 3, "disagree": 0}, "mean_difference": -0.0667, "mean_absolute_difference_as_percent_of_the_mean_size": 17.7, "mean_absolute_difference_in_changes_between_members_as_percent_of_their_mean_size": 15.0}, "CCSD(T) against ωB97M-V": {"on_each_member's_sign": {"agree": 3, "disagree": 0}, "on_each_pair's_order": {"agree": 3, "disagree": 0}, "mean_difference": -0.123, "mean_absolute_difference_as_percent_of_the_mean_size": 32.7, "mean_absolute_difference_in_changes_between_members_as_percent_of_their_mean_size": 65.0}}}, {"quantity": "the threshold at 0 K of dissociative ionisation, in eV", "methods_and_checks": ["A threshold is the least energy that an electron has to bring for the parts at rest, with no barrier or resonance calculated, and a negative one means that the step gives out energy. Single points in PySCF, in a triple-zeta basis with diffuse functions (quadruple zeta for CCSD(T)), on ωB97X-D3(BJ) structures, with a shared spin–orbit shift and, unless the value is vertical, zero-point energy. A member may never have been made. Each ion has the lowest form that any start reached. Other isomers weren't searched for, and may lie lower. The check that follows covers only the members that are marked as within it. On 16 measured thresholds of dissociative ionisation (of halomethanes, three hydrides and three carbonyls), ωB97M-V is off by a mean of 0.25 eV (2.1%), which passes the limit of 3% that was set beforehand, as do its trends."], "members": [{"member": "e⁻ + PBr → P⁺ + Br + 2 e⁻", "ωB97M-V": 13.0, "PBE0-D3(BJ)": 13.42, "r²SCAN-D4": 13.56, "B2GP-PLYP-D3(BJ)": 13.04, "CCSD(T)": 13.09}, {"member": "e⁻ + PF2Br → PF2⁺ + Br + 2 e⁻", "ωB97M-V": 11.68, "PBE0-D3(BJ)": 12.0, "r²SCAN-D4": 12.05, "B2GP-PLYP-D3(BJ)": 11.76, "CCSD(T)": 11.75}], "agreement": {"margin": 0.05, "all methods": {"on_each_member's_sign": {"agree": 2, "disagree": 0}, "on_each_pair's_order": {"agree": 1, "disagree": 0}}, "PBE0-D3(BJ) against ωB97M-V": {"on_each_member's_sign": {"agree": 2, "disagree": 0}, "on_each_pair's_order": {"agree": 1, "disagree": 0}, "mean_difference": 0.37, "mean_absolute_difference_as_percent_of_the_mean_size": 3.0, "mean_absolute_difference_in_changes_between_members_as_percent_of_their_mean_size": 7.6}, "r²SCAN-D4 against ωB97M-V": {"on_each_member's_sign": {"agree": 2, "disagree": 0}, "on_each_pair's_order": {"agree": 1, "disagree": 0}, "mean_difference": 0.465, "mean_absolute_difference_as_percent_of_the_mean_size": 3.8, "mean_absolute_difference_in_changes_between_members_as_percent_of_their_mean_size": 14.4}, "B2GP-PLYP-D3(BJ) against ωB97M-V": {"on_each_member's_sign": {"agree": 2, "disagree": 0}, "on_each_pair's_order": {"agree": 1, "disagree": 0}, "mean_difference": 0.06, "mean_absolute_difference_as_percent_of_the_mean_size": 0.5, "mean_absolute_difference_in_changes_between_members_as_percent_of_their_mean_size": 3.0}, "CCSD(T) against ωB97M-V": {"on_each_member's_sign": {"agree": 2, "disagree": 0}, "on_each_pair's_order": {"agree": 1, "disagree": 0}, "mean_difference": 0.08, "mean_absolute_difference_as_percent_of_the_mean_size": 0.6, "mean_absolute_difference_in_changes_between_members_as_percent_of_their_mean_size": 1.5}}}, {"quantity": "the threshold at 0 K of dissociative attachment, with the electron on what remains, in eV", "methods_and_checks": ["A threshold is the least energy that an electron has to bring for the parts at rest, with no barrier or resonance calculated, and a negative one means that the step gives out energy. Single points in PySCF, in a triple-zeta basis with diffuse functions (quadruple zeta for CCSD(T)), on ωB97X-D3(BJ) structures, with a shared spin–orbit shift and, unless the value is vertical, zero-point energy. A member may never have been made. Each ion has the lowest form that any start reached. Other isomers weren't searched for, and may lie lower. Thresholds of attachment aren't checked against measurements."], "members": [{"member": "e⁻ + PBr → P⁻ + Br", "ωB97M-V": 1.97, "PBE0-D3(BJ)": 2.14, "r²SCAN-D4": 2.18, "B2GP-PLYP-D3(BJ)": 2.04, "CCSD(T)": 1.92}, {"member": "e⁻ + PF2Br → PF2⁻ + Br", "ωB97M-V": 2.19, "PBE0-D3(BJ)": 2.34, "r²SCAN-D4": 2.44, "B2GP-PLYP-D3(BJ)": 2.24, "CCSD(T)": 2.19}], "agreement": {"margin": 0.05, "all methods": {"on_each_member's_sign": {"agree": 2, "disagree": 0}, "on_each_pair's_order": {"agree": 1, "disagree": 0}}, "PBE0-D3(BJ) against ωB97M-V": {"on_each_member's_sign": {"agree": 2, "disagree": 0}, "on_each_pair's_order": {"agree": 1, "disagree": 0}, "mean_difference": 0.16, "mean_absolute_difference_as_percent_of_the_mean_size": 7.7, "mean_absolute_difference_in_changes_between_members_as_percent_of_their_mean_size": 9.1}, "r²SCAN-D4 against ωB97M-V": {"on_each_member's_sign": {"agree": 2, "disagree": 0}, "on_each_pair's_order": {"agree": 1, "disagree": 0}, "mean_difference": 0.23, "mean_absolute_difference_as_percent_of_the_mean_size": 11.1, "mean_absolute_difference_in_changes_between_members_as_percent_of_their_mean_size": 18.2}, "B2GP-PLYP-D3(BJ) against ωB97M-V": {"on_each_member's_sign": {"agree": 2, "disagree": 0}, "on_each_pair's_order": {"agree": 1, "disagree": 0}, "mean_difference": 0.06, "mean_absolute_difference_as_percent_of_the_mean_size": 2.9, "mean_absolute_difference_in_changes_between_members_as_percent_of_their_mean_size": 9.1}, "CCSD(T) against ωB97M-V": {"on_each_member's_sign": {"agree": 2, "disagree": 0}, "on_each_pair's_order": {"agree": 1, "disagree": 0}, "mean_difference": -0.025, "mean_absolute_difference_as_percent_of_the_mean_size": 1.2, "mean_absolute_difference_in_changes_between_members_as_percent_of_their_mean_size": 22.7}}}]}